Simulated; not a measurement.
{"formula": "C14H26CdN2O12", "space_group": "P-1", "property": "Bader charges", "method": {"name": "r²SCAN+rVV10, with Bader's analysis of the density", "program": "our DFT code", "known_error": "In our tests on over 100 crystals, our DFT code's and VASP's mean charges of an element differed by 0.01 e in the median, and by about 0.3 e at most, in perchlorates, where our DFT code's match a calculation with all the electrons."}, "notes": ["Sites are numbered by element in the order of the structure's list, and are given only where an element's atoms differ by 0.05 e or more.", "A Bader charge is not an oxidation state: in a salt it's usually smaller, and in an alloy it also counts how the atoms share the space.", "Our own script averages the atoms' charges, and gives any maximum of the density on a bond between two like atoms of a non-metal or metalloid to those atoms.", "The remaining notes are on the crystal's structure and ground state.", "The gap in r²SCAN+rVV10 is typically 20 to 30% too narrow, by our tests."], "structure": {"cell": {"a": 6.856, "b": 7.74, "c": 9.915, "alpha": 80.62, "beta": 88.59, "gamma": 70.16}, "sites": [["N", "2i", 0.0588, 0.7924, 0.2007], ["H", "2i", 0.0583, -0.0117, 0.6923], ["H", "2i", 0.1048, 0.1795, 0.4808], ["H", "2i", 0.126, 0.3444, 0.3107], ["H", "2i", 0.1621, 0.5574, 0.1089], ["H", "2i", 0.2603, 0.1033, 0.1694], ["H", "2i", 0.2459, 0.2107, 0.0185], ["H", "2i", 0.3312, 0.7671, 0.8591], ["H", "2i", 0.423, 0.8032, 0.9948], ["H", "2i", 0.3684, 0.3949, 0.8303], ["H", "2i", 0.4062, 0.9072, 0.4015], ["H", "2i", 0.4345, 0.1831, 0.8107], ["H", "2i", 0.4125, 0.3765, 0.602], ["H", "2i", 0.5109, 0.0476, 0.3361], ["Cd", "1a", 0, 0, 0], ["C", "2i", 0.011, 0.5611, 0.4371], ["C", "2i", 0.0151, 0.1378, 0.6863], ["C", "2i", 0.0416, 0.2469, 0.5674], ["C", "2i", 0.0852, 0.4902, 0.3177], ["C", "2i", 0.1068, 0.6094, 0.2031], ["C", "2i", 0.3923, 0.6554, 0.637], ["C", "2i", 0.4499, 0.4988, 0.5582], ["O", "2i", 0.1625, 0.1786, 0.0942], ["O", "2i", 0.3201, 0.8616, 0.9187], ["O", "2i", 0.3451, 0.6171, 0.76], ["O", "2i", 0.3956, 0.8125, 0.5808], ["O", "2i", 0.3886, 0.2671, 0.8782], ["O", "2i", 0.4326, 0.9704, 0.3123]], "relaxed_in": "r²SCAN+rVV10", "starting_structure": "a measured one from the Crystallography Open Database"}, "values": {"mean_charges_e": {"N": -1.33, "H": 0.42, "Cd": 1.36, "C": 0.39, "O": -1.27}, "charges_of_unlike_sites_e": {"H1": 0.1, "H2": 0.08, "H3": 0.09, "H4": 0.09, "H5": 0.63, "H6": 0.64, "H7": 0.65, "H8": 0.63, "H9": 0.64, "H10": 0.63, "H11": 0.63, "H12": 0.07, "H13": 0.64, "C1": -0.01, "C2": 0.56, "C3": -0.01, "C4": 0.0, "C5": 0.56, "C6": 1.72, "C7": -0.05}, "mean_basin_volumes_Å3": {"N": 13.8, "H": 3.5, "Cd": 14.7, "C": 9.3, "O": 18.1}}, "ground_state": {"method": "r²SCAN+rVV10", "program": "our DFT code", "energy_above_hull_meV_per_atom": 116, "magnetic_order": "none"}, "notes_on_the_results": {"notes": ["The remaining notes are on the crystal's structure and ground state.", "Its volume ends 8% smaller than in the measured structure from which it began. The calculation leaves out thermal and zero-point expansion."]}, "run_times": {"this_property": ["Our DFT code, r²SCAN+rVV10 single point with Bader charges (55 atoms, 90 k-points): 41 s on 16 vCPUs (AMD EPYC)."]}}